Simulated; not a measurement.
{"fragment": "MoCl", "formula": "MoCl", "face": "β-Mo₂N(001)", "about": "Part of a network of reactions for the thermal atomic layer deposition of Mo2N on itself. The slab was cut from the crystal at rev-vdW-DF2's lattice (a = 4.244, c = 7.987 Å), and is 10.3 Å thick, with its lowest 67% of atoms held and Mo and N outermost. In rev-vdW-DF2 it had the lowest surface energy of 12 endings with the film's own formula, of 8 low-index faces that aren't polar, each in its smallest cell. In rev-vdW-DF2's tests of this slab with Cl, CO and an adatom, a finer k-mesh than the energies' moved an energy of adsorption by up to 0.03 eV (1.3%), a wider cell (where the site was the same) by 0.01 eV (0.4%), and more held layers by 0.01 eV (0.6%), where the percentages are of those energies' mean size. In rev-vdW-DF2 3.5% of the bulk crystal's phonon modes are imaginary, down to 125i cm⁻¹, so it may distort, though this slab didn't. By that functional's static energies this ending would take up more N wherever the film is stable, so a lone fragment here binds to a face that would probably be partly covered. Vibrations are taken on a rigid slab, so by the reduced mass the stretch of a bond to one of its N, other than H's, can be a quarter or more too low. The film is taken to be this form of the crystal, though it may grow in another, or be amorphous.", "method": "Plane-wave PAW DFT. rev-vdW-DF2 made the structures and vibrations, from starts that learned potentials proposed, and r²SCAN+rVV10, optB88-vdW and RPBE are single points on those structures. optB88-vdW is close kin to rev-vdW-DF2, so their agreement shows little, and RPBE has no dispersion, so it binds large fragments too weakly. A star marks what is adsorbed. Each fragment is alone in its cell on a clean face, where a film that grows is crowded and rough. Energies are electronic, with no zero-point energy unless they say so. The slab is Mo72N36, with its lowest 72 atoms held, in a cell of 1.08 nm² by 27.5 Å, with a dipole correction. Its k-mesh is 2×2 shifted for structures and 3×3 shifted for energies, which are extrapolated from a Gaussian smearing of 0.2 eV. Each energy had a search for lower electronic states. rev-vdW-DF2's also tested for a magnet, and the other methods have spin only where it found one. Free molecules and solids were relaxed in rev-vdW-DF2 too, in cells and meshes of their own, and each method has one cutoff for them and the slab. Atoms count as bonded within 1.22 times the sum of their covalent radii plus 0.1 Å, and hollows of different stacking aren't told apart. Wavenumbers are with the slab held still, so by the reduced mass the stretch of a bond to one of its atoms is too low, by up to about half where that atom is much the lighter.", "search": "The learned potential PET-MAD relaxed 40 starts, which were made by docking it at random sites. It then tried 16 changes to the lowest. Another learned potential relaxed 48 more starts. DFT relaxed 5 of the proposed structures.", "known_errors": ["Against 9 binding energies of H, O and small molecules on Ru, Rh and Ir, derived from measurements, the mean absolute error was 0.33 eV (29% of the mean size) in rev-vdW-DF2, 0.49 (43%) in r²SCAN+rVV10, 0.33 (29%) in optB88-vdW and 0.29 (25%) in RPBE. In rev-vdW-DF2, all of them were too strong. RPBE's error is mostly that of NH₃ and two alkanes, which it binds too weakly or not at all. In rev-vdW-DF2, 7 differences between them of over 0.2 eV (0.61 on average) were 25% off, and 100% had the right sign. So rev-vdW-DF2 missed our pass mark (0.2 eV and 25%, with differences under 50% off and 85% right in sign). Trends between faces are barely tested. No measured case had a halogen, a precursor or a large ligand, or was on Mo or a compound.", "In all 26 whole reactions that were checked against tabulated enthalpies (of metal halides, carbonyls and RuO₄), all four methods put the way from the gaseous precursor to the film too far uphill, by a mean 1.6 to 1.9 eV a molecule (47% to 57% of the mean size). Their spread doesn't show this error, and how it's shared among the steps is unknown.", "A random 75 early fragments were searched again, about three times as hard and from another seed. In rev-vdW-DF2 that found a state over 0.1 eV lower (3% of a mean formation energy) in 6 of them, by at most 0.8 eV. The larger ones among them had had about 50 to 65 starts on PET-MAD, where later ones have 112."], "formation_energy_eV": {"reaction": "Mo(solid) + HCl(g) → MoCl* + 0.5 H2(g)", "rev-vdW-DF2": -0.35, "r²SCAN+rVV10": -0.4, "optB88-vdW": -0.48, "RPBE": -0.08, "range": "0.40 eV, 122% of their mean size (0.13 eV without RPBE)", "signs": "agree"}, "in_rev-vdW-DF2": {"bonded": "Mo to 5 Mo", "bonds_to_the_slab_Å": {"Mo1–Mo(s)": [2.57, 2.57, 2.58, 2.59, 3.34]}, "own_bonds_Å": {"Mo1–Cl2": 2.28}, "bader_charge_e": -0.16, "bader_charges_e": {"Mo1": 0.41, "Cl2": -0.57}, "work_function_eV": {"clean": 4.15, "with_it": 4.89}, "d_band_centre_of_the_bonded_atoms_when_clean_eV": -0.33, "largest_move_of_a_slab_atom_Å": 0.1, "wavenumbers_cm-1": "39 41 127 140 150 386", "poses_and_their_eV_above_it_on_the_structures_mesh": [["Mo to 5 Mo", 0.0], ["Mo to 5 Mo; Cl to 1 Mo", 0.23], ["Mo to 4 Mo and 1 N", 0.27]], "structure_Å": "Mo1 0.00 0.00 1.28; Cl2 -0.01 0.00 3.56; Mo(s) 0.00 0.00 -2.06; Mo(s) -1.48 -1.47 -0.25; Mo(s) 1.48 1.47 -0.25; Mo(s) -1.46 1.48 -0.22; Mo(s) 1.47 -1.48 -0.22"}, "run_times": ["a search for a fragment's poses with the learned potential PET-MAD (110 atoms): 215 s on 16 vCPUs (Intel Xeon).", "relaxations with a learned potential, and not DFT (110 atoms): 10 s on one shared H100.", "rev-vdW-DF2 relaxation of a slab, 6 runs (108 to 110 atoms): 56 to 435 s each on 16 vCPUs (AMD EPYC, Intel Xeon).", "rev-vdW-DF2 single point on a slab, with a search for lower electronic states, 3 runs (108 to 110 atoms): 31 to 1,487 s each on 16 vCPUs (AMD EPYC, Intel Xeon).", "r²SCAN+rVV10 single point on a slab, with a search for lower electronic states, 2 runs (108 to 110 atoms): 211 to 227 s each on 16 vCPUs (AMD EPYC).", "optB88-vdW single point on a slab, with a search for lower electronic states, 2 runs (108 to 110 atoms): 86 to 95 s each on 16 vCPUs (AMD EPYC, Intel Xeon).", "RPBE single point on a slab, with a search for lower electronic states, 2 runs (108 to 110 atoms): 75 to 122 s each on 16 vCPUs (AMD EPYC, Intel Xeon).", "rev-vdW-DF2 force constants of an adsorbate by finite differences in the DFT code (110 atoms): 776 s on 16 vCPUs (Intel Xeon)."]}